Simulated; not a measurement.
{"formula": "Li4FeW3O12", "space_group": "P2", "property": "band gap", "method": {"name": "HSE06, without phonons or spin–orbit coupling, but for the values that name the coupling", "program": "dft", "known_error": "In our tests on 44 magnetic insulators of 3d metals, HSE06 missed the measured gap, mostly an edge of absorption, by 0.7 eV on average, and was usually too wide."}, "notes": ["The least direct gap is taken within one spin.", "That is with the moments along c, and is only an estimate, since a magnet's band edges may be other states in the two methods.", "Coordinates of k are in the reciprocal axes of the conventional cell.", "The remaining notes are on the crystal's structure and ground state.", "r²SCAN+U can choose the wrong magnetic order, or give one to a crystal that really has none."], "caution": "The crystal's structure or ground state is in some doubt; see the notes after the results.", "values": {"band_gap_eV": 2.09, "gap_type": "indirect", "valence_top_at": "zone-boundary point k = (0.5, 0, 0)", "conduction_bottom_at": "Γ", "least_direct_gap_eV": 2.18, "least_direct_gap_at": "Γ", "band_gap_with_spin_orbit_eV": 2.06, "sizes_of_the_largest_moments_within_atomic_spheres_μB": {"Fe": 3.44}}, "structure": {"cell": {"a": 4.934, "b": 8.823, "c": 4.993, "beta": 90.61}, "sites": [["Li", "1a", 0, 0, 0], ["Li", "1b", 0, 0.3509, 0.5], ["Li", "1c", 0.5, 0.8702, 0], ["Li", "1d", 0.5, 0.5083, 0.5], ["Fe", "1a", 0, 0.6025, 0], ["W", "1b", 0, 0.7659, 0.5], ["W", "1c", 0.5, 0.311, 0], ["W", "1d", 0.5, 0.0845, 0.5], ["O", "2e", 0.1912, 0.8071, 0.8095], ["O", "2e", 0.2269, 0.6318, 0.3415], ["O", "2e", 0.2601, 0.9535, 0.3467], ["O", "2e", 0.2643, 0.4397, 0.839], ["O", "2e", 0.2951, 0.2694, 0.3114], ["O", "2e", 0.2968, 0.128, 0.8087]], "relaxed_in": "r²SCAN+U (U = 2.5 eV on Fe and 3 eV on W)", "starting_structure": "a calculated one from the Materials Project"}, "ground_state": {"method": "r²SCAN+U", "program": "dft", "energy_above_hull_meV_per_atom": 55, "band_gap_eV": 1.74, "band_gap_with_spin_orbit_eV": 1.71, "magnetic_order": "ferromagnetic", "kind_of_order_is_decided_in_this_method": false}, "notes_on_the_results": {"notes": ["Both edges belong to the minority spin.", "The gap with spin–orbit coupling is HSE06's, less the 0.03 eV that the coupling takes from the gap in r²SCAN+U on this structure.", "The remaining notes are on the crystal's structure and ground state.", "The magnetic order is undecided, since the lowest states are too close to rank with confidence.", "The gap depends on the order: in r²SCAN+U and on the same k-points, another state, with opposed spins and no net moment, has a gap that is 0.08 eV wider."]}, "run_times": {"this_property": ["HSE06 single point with band energies, 2 runs (20 atoms, 45 k-points, bands at 9 k-points, spin-polarised): 73 s to 1.8 min each on 16 vCPUs (Intel Xeon).", "PBEsol+U single point, 2 runs (20 atoms, 12 k-points, spin-polarised): 16 to 20 s each on 4 vCPUs (Intel Xeon).", "PBEsol+U search for the lowest filling of the orbitals (20 atoms, 12 k-points, spin-polarised, light settings): 1.8 min on 4 vCPUs (Intel Xeon).", "Together these used 57 vCPU-minutes."]}}